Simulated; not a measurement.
{"formula": "Zr3Co2RhGa3", "space_group": "P-62m", "property": "relaxed structure and formation energy", "method": {"name": "r²SCAN", "program": "dft", "known_error": "On magnetic metals in our tests, it missed measured formation enthalpies by 0.08 eV per atom and volumes by 2% on average. Its competing phases and elements may have used one too. Put on one zero, their energies agreed within 0.13 meV per atom in nine of ten, but about one magnetic run in fifty ended in another state."}, "notes": ["A learned potential took the relaxation's first steps, and DFT finished it. No distortion of lower symmetry was looked for, except any that an order of spins or orbitals brings, so the crystal may be unstable against one.", "The hull is built from a list of measured and predicted phases of these elements, in the same method. Most of those were relaxed by a learned potential and then loosely by DFT, which in a few left the potential's cell as it was.", "In our tests the cohesive energies of 22 transition metals missed by 0.4 eV per atom on average, and a compound carries its elements' errors in proportion.", "The states at the Fermi level are averaged over about 0.1 eV.", "Our list of phases has no other structure of this formula, so none was compared.", "r²SCAN puts the magnetic metals Cr, Fe and Co too low in energy beside many of their compounds, so one that has been made can seem unstable, most of all where that element is among its competing phases. In our tests, the formation energies of CoSb, Co₂P, Zr₂Co, HfCo₂, FeGe, FeSi and Cr₃Si lay about 0.1 to 0.2 eV per atom above measured ones, but those of Pt's alloys with Cr or Fe (CrPt₃, FePt, FePt₃ and Fe₃Pt) lay about as far below.", "r²SCAN can give a metal moments that are too large, or that the real one lacks, and can choose the wrong order."], "values": {"formation_energy_eV_per_atom": -0.647, "energy_above_hull_meV_per_atom": 7, "cohesive_energy_eV_per_atom": 5.14, "band_gap_eV": 0.0, "states_at_fermi_level_per_eV_per_atom": 0.61, "unenhanced_sommerfeld_coefficient_mJ_per_K2_per_mol_of_atoms": 1.44, "density_g_per_cm3": 8.11, "volume_Å3_per_atom": 16.01, "magnetic_order": "antiferromagnetic", "kind_of_order_is_decided_in_this_method": true, "net_moment_μB_per_formula_unit": 0.0, "dimensions_of_bonding": 3, "is_polar": false, "nearest_neighbours_Å": {"Rh–Ga": 2.56, "Co–Ga": 2.58, "Zr–Co": 2.72}, "neighbours": {"Zr": "4 Co at 2.72 Å, 6 Ga (2 at 2.83 and 4 at 3.02 Å), 1 Rh at 2.84 Å and 2 Zr at 3.34 Å", "Co": "3 Ga at 2.58 Å and 6 Zr at 2.72 Å", "Rh": "6 Ga at 2.56 Å and 3 Zr at 2.84 Å", "Ga": "2 Rh at 2.56 Å, 2 Co at 2.58 Å and 6 Zr (2 at 2.83 and 4 at 3.02 Å)"}, "shortest_distances_of_other_pairs_Å": {"Co–Co": 3.34, "Rh–Rh": 3.34, "Ga–Ga": 3.34}, "lowest_mixture_of_other_formulas": [{"formula": "Co2ZrGa", "space_group": "Fm-3m", "share_of_atoms": 0.444, "formation_energy_eV_per_atom": -0.434, "structure_is_from": "the Materials Project"}, {"formula": "ZrRhGa", "space_group": "P-62m", "share_of_atoms": 0.333, "formation_energy_eV_per_atom": -0.9, "structure_is_from": "the Materials Project"}, {"formula": "ZrGa", "space_group": "I4_1/amd", "share_of_atoms": 0.222, "formation_energy_eV_per_atom": -0.724, "structure_is_from": "the Materials Project"}], "energy_above_that_mixture_meV_per_atom": 7}, "structure": {"cell": {"a": 7.053, "c": 3.344}, "sites": [["Zr", "3f", 0.4022, 0, 0], ["Co", "2d", "1/3", "2/3", 0.5], ["Rh", "1a", 0, 0, 0], ["Ga", "3g", 0.7256, 0, 0.5]], "relaxed_in": "r²SCAN", "before_relaxation": {"source": "a calculated one from the Open Quantum Materials Database", "space_group": "P-62m", "cell": {"a": 7.007, "c": 3.418}, "sites": [["Zr", "3f", 0.4067, 0, 0], ["Co", "2d", "1/3", "2/3", 0.5], ["Rh", "1a", 0, 0, 0], ["Ga", "3g", 0.7277, 0, 0.5]]}}, "notes_on_the_results": {"notes": ["The formation energy is relative to ω-Zr (lower in r²SCAN than its usual form), ferromagnetic fcc Co (lower in r²SCAN than its usual form), fcc Rh and α-Ga."]}, "run_times": {"relaxation_and_ground_state": ["The learned potential PET-OMat, first guess at the structure, which DFT may not use (9 atoms): 8 s on 4 vCPUs (Intel Xeon).", "r²SCAN single point, 5 runs (9 atoms): from 15 s (432 k-points, light settings) to 43 s (735 k-points, spin-polarised) on 4 vCPUs (AMD EPYC), summing to 2.2 min.", "r²SCAN single point, 6 runs (spin-polarised): from 20 s (9 atoms, 735 k-points) to 66 s (36 atoms, 108 k-points, light settings) on 16 vCPUs (AMD EPYC), summing to 4.2 min.", "r²SCAN relaxation, 2 runs (9 atoms, 297 k-points, spin-polarised): 14 s (4 steps) and 18 s (6 steps) on 16 vCPUs (AMD EPYC).", "r²SCAN single point, 3 runs (18 atoms, spin-polarised, light settings): from 1.9 min (6×6×6 k-mesh) to 4.9 min (216 k-points) on 16 vCPUs (AMD EPYC), summing to 11 min.", "r²SCAN single point with band energies (9 atoms, 735 k-points, bands at 210 k-points, spin-polarised): 31 s on 16 vCPUs (AMD EPYC).", "Together these used 4.4 vCPU-hours."]}}